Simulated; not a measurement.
{"molecule": "AsMe2(NHtBu)", "what": "The cross section and rate for the ionisation of (tert-butylamino)dimethylarsine by electrons, with its polarisability, in the gas", "formula": "C6H16AsN", "ligands": {"Me": "methyl", "NHtBu": "tert-butylamido"}, "about": "Each species is calculated as one molecule in vacuum, in its lowest form found. Molecules are chosen to fill series, and some have never been made.", "series": ["The ions of MMe2(NHtBu), in the gas", "The ions of As(NHtBu)X2, in the gas", "The ions of AsMe2X, in the gas"], "method": {"structure": "The lowest form found of the neutral, a singlet, from starts that the learned potential OrbMol-v2 proposed. It was relaxed in ωB97X-D3(BJ), in PySCF.", "cross_section": "The binary-encounter-Bethe (BEB) model of Kim and Rudd (Phys. Rev. A 50, 3954), a formula with no fitted constant, on the binding and kinetic energies of Hartree–Fock orbitals from PySCF 2.15.1. Those are in def2-TZVP. The level with the largest share (81%) of the orbital that ωB97X-D3(BJ)'s ion lacks is moved to ωB97M-V's vertical ionisation energy, as is any that lies above that, and the others keep Hartree–Fock's energies, which are often too deep. The rates depend strongly on those levels, so they're rougher than the peak. It's the total over all the ions that a collision gives, but leaves out excitation followed by autoionisation. Orbitals of like energies are listed together. Atoms beyond Ne have that basis uncontracted, and SBKJC core potentials, after Huo and Kim (Chem. Phys. Lett. 319, 576). Ionisation from those cores is left out.", "on_G₀W₀'s_levels": "The same sum, on ωB97X-D3(BJ)'s orbitals in that basis, with their binding energies from PySCF's G₀W₀ (density-fitted, by analytic continuation), and with no level moved. Each estimates a band of the photoelectron spectrum, without spin–orbit coupling, though beyond about 20 eV a real band often breaks up into satellites. Levels that DFT puts deeper than 40 eV only keep DFT's energies, and are marked so. A level's make-up is Löwdin's, in the free atoms' orbitals.", "dipole_and_polarisability": "ωB97M-V without its VV10 term, in PySCF, with all electrons in x2c-TZVPPall and diffuse functions. The polarisability is the electronic part alone, from the dipole in small static fields."}, "checks_against_measurements": ["On 13 measured peak cross sections of main-group molecules (etchants, CO2 and halides of Si, Ga, Ge and Sn), BEB on Hartree–Fock's levels is off by a mean of 1.54 Å² (20.6%), and it misses the limits that were set beforehand (20% in values, 50% in their differences, and 85% of those with the right sign). Its mean signed error is -9.8%, and its largest is 3.71 Å². Its differences between related molecules are 38% off, and 10 of the 11 that are clearly not zero have the right sign. On those 13, BEB on G₀W₀'s levels is off by 22.7%, and misses the limits too. On 7 more (alcohols, oxides of nitrogen and C2H2), which are too few to judge, the two are off by 12.5% and 20.6%, or 16.1% and 19.5% with a rough value for SiMe4.", "The rates, and the cross sections away from the peak, aren't checked.", "On 240 measured photoelectron bands up to 20 eV, of 50 small closed-shell molecules with no metal (matched in order), G₀W₀ is off by a mean of 0.24 eV (1.6%) and at most 1.0 eV, which passes the limit of 3% that was set beforehand. On 58 measured first bands of closed shells, many with heavy atoms, G₀W₀ is off by a mean of 0.15 eV (1.3%) and at most 0.5 eV, which passes the limit of 3% that was set beforehand. Radicals' aren't checked.", "On 16 measured polarisabilities (of hydrides, halides, three metallocenes and OsO4), ωB97M-V is off by a mean of 0.31 Å³ (3.6%), which passes the limit of 6% that was set beforehand, as do its trends. It had no case like this one, so this counts as unchecked."], "vertical_ionisation_energy_eV": {"ωB97M-V": 8.33, "PBE0-D3(BJ)": 8.12, "r²SCAN-D4": 8.01, "B2GP-PLYP-D3(BJ)": 8.34, "CCSD(T)": 8.43}, "Hartree–Fock_orbitals_[binding_eV,kinetic_eV,electrons]": [[9.1, 21.2, 2], [9.8, 42.2, 2, "moved to the ionisation energy"], [11.8, 31.4, 2], [12.3, 34.2, 2], [13.0, 33.6, 4], [13.9, 29.6, 4], [14.7, 26.9, 4], [14.9, 26.9, 2], [15.4, 25.6, 4], [15.6, 24.8, 2], [16.3, 26.3, 4], [17.3, 28.7, 2], [19.5, 28.0, 2], [20.7, 32.0, 2], [25.2, 34.2, 6], [26.3, 31.9, 2], [28.1, 36.2, 2], [32.2, 42.2, 2], [305.3, 435.9, 12], [422.6, 601.9, 2]], "BEB_cross_section_Å²": {"10 eV": 0.486, "12 eV": 1.27, "15 eV": 3.14, "20 eV": 8.14, "30 eV": 15.5, "50 eV": 21.5, "70 eV": 22.7, "100 eV": 22.0, "200 eV": 17.2, "500 eV": 9.99, "1000 eV": 6.02}, "its_peak": {"eV": 72, "Å²": 22.7}, "BEB_rate_coefficient_for_Maxwellian_electrons_m³_per_s": {"kT = 2 eV": {"value": 7.1e-16, "with_the_methods'_highest_and_lowest_ionisation_energies": [6.9e-16, 7.8e-16]}, "kT = 3 eV": {"value": 5e-15, "with_the_methods'_highest_and_lowest_ionisation_energies": [4.9e-15, 5.3e-15]}, "kT = 5 eV": {"value": 3.1e-14, "with_the_methods'_highest_and_lowest_ionisation_energies": [3e-14, 3.1e-14]}, "kT = 10 eV": {"value": 1.6e-13, "with_the_methods'_highest_and_lowest_ionisation_energies": [1.6e-13, 1.6e-13]}}, "on_G₀W₀'s_levels": {"G₀W₀_levels_[binding_eV,kinetic_eV,electrons,make-up]": [[8.7, 33.4, 4, "36% N 2p, 30% As 4p"], [11.1, 32.8, 2, "57% C 2p"], [11.5, 33.9, 2, "65% C 2p"], [12.1, 34.0, 4, "55% C 2p, 24% H 1s"], [13.1, 30.4, 4, "52% C 2p, 39% H 1s"], [13.8, 27.4, 4, "60% C 2p, 37% H 1s"], [14.1, 27.1, 4, "55% C 2p, 32% H 1s"], [14.5, 25.2, 4, "57% C 2p, 34% H 1s"], [15.2, 26.9, 4, "62% C 2p, 24% H 1s"], [16.0, 29.1, 2, "55% C 2p, 22% H 1s"], [17.7, 31.9, 2, "24% H 1s, 24% C 2p"], [18.5, 30.1, 2, "24% C 2p, 20% H 1s"], [22.2, 35.0, 6, "49% C 2s, 35% H 1s"], [22.9, 33.9, 2, "41% C 2s, 30% H 1s"], [24.2, 34.9, 2, "40% C 2s, 20% H 1s"], [27.3, 42.2, 2, "36% N 2s, 30% C 2s"], [279.4, 435.5, 12, "99% C 1s", "DFT's"], [391.4, 601.4, 2, "100% N 1s", "DFT's"]], "BEB_cross_section_Å²": {"10 eV": 0.456, "12 eV": 1.31, "15 eV": 3.87, "20 eV": 9.7, "30 eV": 17.9, "50 eV": 24.2, "70 eV": 25.3, "100 eV": 24.3, "200 eV": 18.9, "500 eV": 10.9, "1000 eV": 6.54}, "its_peak": {"eV": 70, "Å²": 25.3}, "BEB_rate_coefficient_for_Maxwellian_electrons_m³_per_s": {"kT = 2 eV": 7.8e-16, "kT = 3 eV": 5.7e-15, "kT = 5 eV": 3.6e-14, "kT = 10 eV": 1.8e-13}, "agreement": "Its first level, at 8.65 eV, is 4% above ωB97M-V's vertical ionisation energy. Its peak is 11% above that on Hartree–Fock's levels, and its rate at kT = 3 eV is 15% above theirs."}, "in_ωB97M-V": {"dipole_moment_D": 1.06, "mean_polarisability_Å³": 17.6}, "atoms_in_ωB97X-D3(BJ)_Å": "As 0.000 0.000 0.000; C -0.152 -0.405 1.902; H 0.520 0.252 2.475; H -1.185 -0.258 2.251; H 0.139 -1.451 2.071; C -0.812 1.783 0.102; H -0.142 2.459 0.655; H -1.783 1.744 0.620; H -0.959 2.187 -0.910; C -0.449 -2.310 -2.336; C -1.609 -1.389 -1.943; C -1.635 -0.159 -2.866; C -2.933 -2.152 -2.065; N -1.455 -1.017 -0.524; H 0.518 -1.793 -2.239; H -0.554 -2.642 -3.382; H -0.430 -3.196 -1.684; H -2.445 0.529 -2.575; H -0.681 0.391 -2.811; H -1.793 -0.449 -3.918; H -3.783 -1.508 -1.783; H -3.098 -2.491 -3.100; H -2.931 -3.031 -1.403; H -2.323 -0.642 -0.157", "run_times": ["ωB97X-D3(BJ) relaxations of a neutral species, with its vibrations, and its single points in four functionals and with spin–orbit coupling, and its ions at that structure, its Hartree–Fock orbitals and its dipole in small fields, in PySCF (24 atoms): 1,741 s on 8 vCPUs (AMD EPYC).", "ωB97X-D3(BJ) single points of a neutral and its cation, with the neutral's Hartree–Fock orbitals and G0W0 levels, in PySCF (24 atoms): 261 s on 8 vCPUs (AMD EPYC)."]}